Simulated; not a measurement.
{"formula": "Ba2Mg5Ag4", "space_group": "Fmmm", "property": "electric field gradients and quadrupole couplings", "method": {"name": "r²SCAN", "program": "dft", "known_error": "In our tests on 74 crystals, 83 quadrupole couplings of various elements lay typically 10% from the measured ones, and within 25% four times in five, though small ones can be far off."}, "notes": ["The gradients are for atoms at rest. Vzz is the tensor's principal value of largest size. A coupling is the size of eQVzz/h, for the isotope's tabulated quadrupole moment Q (Stone, IAEA, INDC(NDS)-0833, 2021). A site's number counts its element's sites in the structure's order."], "caution": "Some of these results are doubtful; see the notes after them.", "structure": {"cell": {"a": 6.334, "b": 11.288, "c": 16.383}, "sites": [["Ba", "8i", 0, 0, 0.3544], ["Mg", "4a", 0, 0, 0], ["Mg", "8e", 0.25, 0.25, 0], ["Mg", "8f", 0.25, 0.25, 0.25], ["Ag", "16m", 0, 0.1441, 0.1325]], "relaxed_in": "r²SCAN", "starting_structure": "a calculated one from the Alexandria database"}, "values": {"sites": {"Ba": {"Vzz_1e21_V_per_m2": -3.97, "asymmetry": 0.93, "isotope": "137Ba", "quadrupole_coupling_size_MHz": 22.6, "highest_NQR_line_MHz": 12.9}, "Mg1": {"Vzz_1e21_V_per_m2": 1.77, "asymmetry": 0.14, "Vzz_axis": "along a", "isotope": "25Mg", "quadrupole_coupling_size_MHz": 8.53, "highest_NQR_line_MHz": 2.55}, "Mg2": {"Vzz_1e21_V_per_m2": 1.16, "asymmetry": 0.55, "Vzz_axis": "at 90° to its shortest bond (to Ag)", "isotope": "25Mg", "quadrupole_coupling_size_MHz": 5.57, "highest_NQR_line_MHz": 1.59}, "Mg3": {"Vzz_1e21_V_per_m2": 1.22, "asymmetry": 0.17, "Vzz_axis": "along b", "isotope": "25Mg", "quadrupole_coupling_size_MHz": 5.88, "highest_NQR_line_MHz": 1.76}, "Ag": {"Vzz_1e21_V_per_m2": 4.16, "asymmetry": 0.14}}}, "ground_state": {"method": "r²SCAN", "program": "dft", "energy_above_hull_meV_per_atom": 50, "magnetic_order": "none"}, "notes_on_the_results": {"notes": ["At Ba and Ag, a coarser mesh of k-points may change the gradient by up to a quarter, or by 0.04 × 10²¹ V/m² where it is small.", "Where the asymmetry is near 1, Vzz's sign and axis say little."]}, "run_times": {"this_property": ["r²SCAN single point with electric field gradients (11 atoms, 675 k-points): 16 s on 16 vCPUs (AMD EPYC).", "r²SCAN single point with electric field gradients (11 atoms, 324 k-points): 26 s on 4 vCPUs (AMD EPYC).", "Together these used 6.0 vCPU-minutes."]}}